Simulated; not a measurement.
{"formula": "NiSnF6·6H2O", "space_group": "R-3", "property": "Bader charges", "method": {"name": "r²SCAN+U+rVV10 (U = 2.4 eV on Ni), with Bader's analysis of the density", "program": "our DFT code", "known_error": "In our tests on over 100 crystals, our DFT code's and VASP's mean charges of an element differed by 0.01 e in the median, and by about 0.3 e at most, in perchlorates, where our DFT code's match a calculation with all the electrons."}, "notes": ["A Bader charge is not an oxidation state: in a salt it's usually smaller, and in an alloy it also counts how the atoms share the space.", "Our own script averages the atoms' charges, and gives any maximum of the density on a bond between two like atoms of a non-metal or metalloid to those atoms.", "The values leave out spin–orbit coupling.", "The remaining notes are on the crystal's structure and ground state.", "In our tests on oxides of divalent Mn or Ni, the gap in r²SCAN with a U was mostly too narrow, by up to 1.8 eV.", "r²SCAN+U+rVV10 can choose the wrong magnetic order, or give one to a crystal that really has none."], "caution": "The crystal's structure or ground state is in some doubt; see the notes after the results.", "values": {"mean_charges_e": {"Ni": 1.44, "Sn": 2.84, "O": -1.24, "H": 0.64, "F": -0.76}, "mean_basin_volumes_Å3": {"Ni": 8.8, "Sn": 9.3, "O": 17.9, "H": 1.8, "F": 16.6}}, "structure": {"cell": {"a": 9.608, "c": 9.85}, "sites": [["Ni", "3a", 0, 0, 0], ["Sn", "3b", 0, 0, 0.5], ["O", "18f", 0.0113, 0.1828, 0.8854], ["H", "18f", 0.038, 0.1938, 0.7893], ["H", "18f", 0.0527, 0.5898, 0.7676], ["F", "18f", 0.082, 0.1927, 0.6157]], "relaxed_in": "r²SCAN+U+rVV10 (U = 2.4 eV on Ni)", "starting_structure": "a calculated one from the Open Quantum Materials Database"}, "ground_state": {"method": "r²SCAN+U+rVV10", "program": "our DFT code", "energy_above_hull_meV_per_atom": 0, "magnetic_order": "ferromagnetic", "kind_of_order_is_decided_in_this_method": false}, "notes_on_the_results": {"notes": ["The basins leave out 6% of the cell, where the density is under 0.001 electrons per bohr³.", "The remaining notes are on the crystal's structure and ground state.", "The magnetic order is undecided, since the lowest states are too close to rank with confidence."]}, "run_times": {"this_property": ["Our DFT code, r²SCAN+U+rVV10 single point with Bader charges (26 atoms, 160 k-points, spin-polarised): 29 s on 16 vCPUs (AMD EPYC)."]}}